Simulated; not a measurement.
{"formula": "Ag2MgSiS4", "space_group": "I-42m", "property": "band gap", "method": {"name": "HSE06, without phonons or spin–orbit coupling, but for the values that name the coupling", "program": "dft", "known_error": "In our tests on 80 compounds of Cu or Ag, HSE06 missed the measured gap by 0.35 eV on average, and was usually too narrow."}, "notes": ["Coordinates of k are in the reciprocal axes of the conventional cell."], "values": {"band_gap_eV": 2.64, "gap_type": "indirect", "valence_top_at": "zone-boundary point k = (0.5, 0.5, 0)", "conduction_bottom_at": "Γ", "least_direct_gap_eV": 2.73, "least_direct_gap_at": "Γ", "band_gap_with_spin_orbit_eV": 2.64}, "structure": {"cell": {"a": 5.467, "c": 11.603}, "sites": [["Ag", "4d", 0, 0.5, 0.25], ["Mg", "2a", 0, 0, 0], ["Si", "2b", 0, 0, 0.5], ["S", "8i", 0.2238, 0.2238, 0.3916]], "relaxed_in": "r²SCAN", "starting_structure": "a calculated one, made by putting other elements into a structure from the Materials Project or the Crystallography Open Database and relaxing it with the learned potential PET-OMat"}, "ground_state": {"method": "r²SCAN", "program": "dft", "energy_above_hull_meV_per_atom": 29, "band_gap_eV": 1.98, "magnetic_order": "none"}, "notes_on_the_results": {"notes": ["Spin–orbit coupling doesn't change the gap in r²SCAN on this structure, and so is taken not to change HSE06's."]}, "run_times": {"this_property": ["HSE06 single point with band energies (8 atoms, 75 k-points, bands at 2 k-points): 17 s on 16 vCPUs (AMD EPYC).", "r²SCAN+SOC single point with band energies (8 atoms, 75 k-points, with a search for the band edges over many further k-points): 16 s on 16 vCPUs (AMD EPYC).", "Together these used 8.8 vCPU-minutes.", "Of these, the runs added for a study of the band edges with spin–orbit coupling (methods run: r²SCAN+SOC) used 4.3 vCPU-minutes.", "A calculation may also rest on runs that weren't added for it."]}}